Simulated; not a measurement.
{"formula": "C16H15NO5", "space_group": "P2_1", "property": "effective masses", "method": {"name": "r²SCAN+rVV10 without spin–orbit coupling or phonons, as the bare bands' conductivity masses, averaged over each edge's carriers at 300 K", "program": "The DFT code and BoltzTraP2 26.3.1"}, "notes": ["A carrier's mass is the harmonic mean over directions.", "The distance to the next band is the least at one k-point, among the states within 0.1 eV of the edge.", "A density-of-states mass gives the effective density of states at 300 K, and can lie under the conductivity mass where a band isn't parabolic.", "Values are capped at 50 mₑ. A heavier mass is only rough, and the interpolation's noise can make it far too light.", "Coordinates of k are in the reciprocal axes of the conventional cell.", "The remaining notes are on the crystal's structure and ground state.", "In a crystal of molecules, the gap in r²SCAN+rVV10 was typically 35 to 45% narrower than by G₀W₀ in our tests."], "values": {"electron_mass_mₑ": 6.5, "electron_masses_by_direction_mₑ": {"along a": 2.4, "normal to the ab plane": 40, "along b": "over 50"}, "electron_density_of_states_mass_mₑ": 8.7, "effective_density_of_conduction_states_at_300_K_per_cm3": 6.4e+20, "conduction_bottom_at": "zone-boundary point k = (0.5, 0, −0.5)", "distance_to_the_next_conduction_band_eV": 0.0, "hole_mass_mₑ": 7.0, "hole_masses_by_direction_mₑ": {"along a": 2.7, "along b": 19, "normal to the ab plane": "over 50"}, "hole_density_of_states_mass_mₑ": 5.6, "effective_density_of_valence_states_at_300_K_per_cm3": 3.3e+20, "valence_top_at": "zone-boundary point k = (0, 0, 0.5)", "distance_to_the_next_valence_band_eV": 0.0}, "structure": {"cell": {"a": 5.267, "b": 7.825, "c": 16.503, "beta": 94.09}, "sites": [["C", "2a", 0.0636, 0, 0.1108], ["C", "2a", 0.0981, 0.7029, 0.4848], ["C", "2a", 0.0981, 0.4658, 0.0537], ["C", "2a", 0.187, 0.4527, 0.1348], ["C", "2a", 0.2491, 0.1102, 0.324], ["C", "2a", 0.228, 0.5677, 0.0009], ["C", "2a", 0.2905, 0.8232, 0.523], ["C", "2a", 0.2938, 0.082, 0.7101], ["C", "2a", 0.371, 0.956, 0.3017], ["C", "2a", 0.4015, 0.2404, 0.3024], ["C", "2a", 0.3911, 0.4273, 0.3124], ["C", "2a", 0.3873, 0.0082, 0.632], ["C", "2a", 0.4048, 0.5406, 0.1637], ["C", "2a", 0.4124, 0.5037, 0.7321], ["C", "2a", 0.444, 0.6584, 0.0304], ["C", "2a", 0.4673, 0.1449, 0.889], ["H", "2a", 0.0423, 0.8611, 0.1057], ["H", "2a", 0.0714, 0.8963, 0.9672], ["H", "2a", 0.0898, 0.0361, 0.1744], ["H", "2a", 0.0873, 0.2181, 0.491], ["H", "2a", 0.0698, 0.1239, 0.351], ["H", "2a", 0.0817, 0.7227, 0.4191], ["H", "2a", 0.084, 0.3736, 0.1753], ["H", "2a", 0.1695, 0.573, 0.4958], ["H", "2a", 0.2305, 0.0394, 0.0797], ["H", "2a", 0.2014, 0.4679, 0.3266], ["H", "2a", 0.2991, 0.8278, 0.3071], ["H", "2a", 0.2983, 0.2131, 0.8664], ["H", "2a", 0.2613, 0.4342, 0.7578], ["H", "2a", 0.45, 0.1048, 0.59], ["H", "2a", 0.4599, 0.2398, 1.0109], ["O", "2a", 0.1074, 0.1622, 0.7275], ["O", "2a", 0.16, 0.5867, 0.9206], ["O", "2a", 0.2111, 0.8942, 0.5919], ["O", "2a", 0.39, 0.6769, 0.7319], ["O", "2a", 0.4961, 0.855, 0.4984], ["N", "2a", 0.4941, 0.5256, 0.2453]], "relaxed_in": "r²SCAN+rVV10", "starting_structure": "a measured one from the Crystallography Open Database"}, "ground_state": {"method": "r²SCAN+rVV10", "program": "dft", "energy_above_hull_meV_per_atom": 259, "magnetic_order": "none"}, "notes_on_the_results": {"notes": ["Electrons, whose edge lies at the zone-boundary point k = (0.5, 0, −0.5): 2.37 mₑ along a, 39.5 normal to the ab plane and 58 along b, with a harmonic mean of 6.47. Their density-of-states mass, with all bands and valleys, is 8.71 mₑ. At the edge's own wavevector, the next band lies 0.02 eV higher. Among the states within 0.1 eV of the edge, that vertical distance falls to zero.", "Holes, whose edge lies at the zone-boundary point k = (0, 0, 0.5): 2.70 mₑ along a, 19.1 along b and 120 normal to the ab plane, with a harmonic mean of 6.95. Their density-of-states mass, with all bands and valleys, is 5.56 mₑ. At the edge's own wavevector, the next band lies 0.10 eV lower. Among the states within 0.1 eV of the edge, that vertical distance falls to zero.", "The remaining notes are on the crystal's structure and ground state.", "Its volume ends 9% smaller than in the measured structure from which it began. The calculation leaves out thermal and zero-point expansion."], "on_the_method": {"known_error": "We have no test on crystals of molecules or on bands as narrow as its electrons' and holes', whose masses depend strongly on the functional, and whose real carriers often hop as small polarons."}}, "run_times": {"this_property": ["r²SCAN+rVV10 single point with band energies, 5 runs (74 atoms, 12 k-points): from 35 s (bands at 28 k-points) to 5.0 min (bands at 320 k-points) on 16 vCPUs, summing to 9.8 min.", "BoltzTraP2, band interpolation and Boltzmann transport (74 atoms, 7 bands, 230 irreducible k-points): 4 s on 4 vCPUs (AMD EPYC).", "Together these used 2.6 vCPU-hours."]}}